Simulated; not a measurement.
{"title": "On amorphous Al₂O₃ with 7.2 F per nm², AlH(CH₃)₂ hands one H to one Al atom, and leaves with one of the surface's halogen atoms", "sort": "barrier of a ligand exchange", "process": "A model of a step in thermal atomic layer etching. Materials and reagents are varied systematically, so this pair needn't be a known or workable etch.", "equation": "F* + AlH(CH₃)₂ → H* + AlF(CH₃)₂", "notation": "A star marks what is bound to the surface. Each gas is the one written molecule, though some would condense or form dimers, as those of Al and Ga do strongly.", "surface": "amorphous Al₂O₃ with 7.2 F per nm². The reacting atom is one of the top Al atoms, chosen for its bonds to F. It starts with 2 O and 2 F as neighbours, of which 1 F is terminal. Only paths that hand the ligand to that atom were searched.", "series": [{"series": "On fluorides and fluorinated surfaces, AlH(CH₃)₂ hands one H to a metal atom, and leaves with one of the surface's halogen atoms", "what_changes": "the surface", "here": "amorphous Al₂O₃ with 7.2 F per nm²"}, {"series": "On surfaces of Al₂O₃ that end in a halide, AlH(CH₃)₂ hands one H to a metal atom, and leaves with one of the surface's halogen atoms", "what_changes": "the face or the site", "here": "amorphous Al₂O₃ with 7.2 F per nm²"}, {"series": "On amorphous Al₂O₃ with 7.2 F per nm², Al(CH₃)₂L hands one L to one Al atom, and leaves with one of the surface's halogen atoms", "what_changes": "the ligand L", "here": "H"}], "method": {"slab": "The slab was cut from a glass that the learned potential PET-MAD-S 1.6 quenched from the melt, and that r²SCAN+rVV10 relaxed to zero stress. Its lower part is held, and carries three split water molecules. That potential placed the water, and annealed the slab, and r²SCAN+rVV10 then chose among several forms. The top's F atoms took the places of the hydroxyls from four split water molecules. A search with that potential then led to a lower form of its top, which DFT confirmed and relaxed. For this record DFT relaxed all but the 52 held atoms of the slab's 103 (Al₃₆H₆O₅₃F₈), in a periodic cell of 10.36 by 10.70 Å at 90° (1.11 nm²) that is 27.5 Å high.", "dft": "Plane-wave PAW DFT, with a cutoff of 570 eV (around which the plane waves fade out), the Γ point alone, Gaussian smearing of 0.02 eV and a dipole correction. Each gas is one molecule in a box, at the same cutoff. Structures were converged on r²SCAN+rVV10's own forces, to 0.03 eV/Å unless a doubt says otherwise, by our optimiser, in which a learned potential only chooses the next point. Each energy is then a single point with a search for lower electronic states, magnetic ones included. The values in HSE06-D3(BJ), rev-vdW-DF2, RPBE and ωB97M-V are such single points on r²SCAN+rVV10's structures, and not those methods' own minima or saddles. RPBE has no dispersion term, so can put a state that dispersion binds, as it does a large adsorbed molecule, far too high.", "search": "Paths were searched with the potential PET-MAD (PET-MAD-S 1.6, learned from r²SCAN without spin), with D3(BJ) added. From 13 choices of reacting atoms it relaxed 211 poses with the bonds half made, tried to climb from 41 of them to saddles, and drove the bonds from 20 other starts, and found 14 paths, repeats included. The choices were of these sorts: Al goes to a terminal F of the same Al atom; Al goes to a terminal F that isn't bonded to that Al atom; Al goes to a bridging F of the same Al atom; Al goes to a bridging F that isn't bonded to that Al atom. 6 of the lowest paths were then tried in DFT. The record gives one that runs downhill from the gas if there is one, and otherwise the lowest, preferring those without side reactions. A lower path, or another reaction altogether, may exist. Any barrier between the gas and the path's start wasn't searched for in DFT. Where a path's products lie above its saddle, it was ranked mostly by their energy in the potential. The potential also searched for deeper bound states, from about 30 starts in which the ligand had already passed.", "zero_point_terms": "They are harmonic, from the vibrations of 15 atoms at and around the reacting bonds, with all the others held.", "warnings": "The optimiser's points go through the program's interface for dynamics, which can warn of a trajectory's energy whenever the search jumps to an unrelated structure. A real change of electronic state at a given structure shows against its single point, and is then listed as a doubt."}, "known_errors": ["This sort missed our check against the temperatures at which chlorosilanes begin to exchange Cl for F on fluoride powders, which tests only an order. Over 14 cases, the path's highest point over the free reagent in r²SCAN+rVV10 put 16 of 22 like pairs (73%) in the measured order, where the mark was 75% and chance gives 50%. No other reagent or sort of surface was tested. Si(CH₃)₄, which doesn't react, lay above SiCl₄ on 5 of the 5 fluorides that have both values, where the mark was 5 of 6. No single step's measured barrier was found.", "A search with twice the effort and another seed led DFT to a highest saddle or a product over 0.1 eV lower in 8 of 28 repeated cases (by up to 1.19 eV), and to another sort of outcome in 3. On bare oxides alone, it found a lower one in 4 of 7. A finer k-mesh changed 14 cases' energies by 0.003 eV on average (0.4% of their mean size), and by at most 0.01.", "Molecules and crystals passed our check of the changes between like cases, against measured or tabulated enthalpies, which include the vibrations that these energies lack. r²SCAN+rVV10's mean errors, with their shares of the enthalpies' mean size, were 0.17 eV (5%) for 19 sublimations of halides, 0.10 eV (9%) for 13 gaseous dimers and adducts, 0.31 eV (33%) for 9 gas reactions that each exchange two to four F for Cl (half of it from InF₃ alone) and 0.33 eV (35%) for 4 reactions that form gaseous acetylacetonates. In the first two groups its values mostly lie above the enthalpies. On r²SCAN+rVV10's structures the four shares were 4, 8, 50 and 52% in HSE06-D3(BJ); 11, 10, 39 and 46% in rev-vdW-DF2; 43, 42, 41 and 53% in RPBE; 4, 5, 35 and 24% in ωB97M-V.", "Energies are electronic ones, extrapolated to no smearing, with no zero-point, thermal or entropy terms and no spin–orbit coupling. They hold for this slab and coverage, and the slab's size wasn't varied for this case."], "doubts": ["This is one patch of 1.1 nm² of one glass, whose sites differ from each other and from other patches'.", "Some of these results are doubtful; see the notes after them."], "reacting_bonds": {"site_and_mechanism": "Al goes to a terminal F of the same Al atom", "bonds_to_form": ["H105–Al84", "Al104–F101"], "bonds_to_break": ["Al104–H105"], "bonds_free_to_break_or_stay": ["F101–Al84"]}, "outcome": "No saddle was found on this path. The atoms were dragged into the product's bonding, and fell out of it when they were let go. So as far as it was followed, this path needs only the rise to the products apart. The rest of the way to the gas wasn't calculated. Off this path, a larger rise is the leaving molecule's desorption (with any later settling of the surface), after the exchange, from the most strongly bound state that a separate search found.", "values": [{"quantity": "rise with no saddle", "definition": "The energy of the products apart less that of the adsorbed complex. r²SCAN+rVV10 found no saddle on the way. The other methods didn't test for one.", "eV": {"HSE06-D3(BJ)": 1.76, "rev-vdW-DF2": 1.34, "RPBE": 0.48, "ωB97M-V": 1.62}, "zero_point_term_to_add_eV": {"r²SCAN+rVV10": -0.12}}, {"quantity": "adsorption energy", "definition": "The energy of the adsorbed complex less that of the reactants apart. It's negative where the gas binds. That state is a chemically bound adduct, with Al104–O90 formed. Only places near the reacting sites were searched.", "eV": {"r²SCAN+rVV10": -1.87, "HSE06-D3(BJ)": -1.91, "rev-vdW-DF2": -1.54, "RPBE": -0.68, "ωB97M-V": -1.79}, "agreement": "The slab's 4 methods with dispersion agree on the sign, and span 0.37 eV, or 20% of r²SCAN+rVV10's value. RPBE, without dispersion, has the same sign as r²SCAN+rVV10.", "zero_point_term_to_add_eV": {"r²SCAN+rVV10": 0.14}}, {"quantity": "reaction energy", "definition": "The energy of the products apart less that of the reactants apart. It's negative where the step releases energy. The surface after was relaxed from this path's end, and may not be in its lowest form.", "eV": {"r²SCAN+rVV10": -0.14, "HSE06-D3(BJ)": -0.15, "rev-vdW-DF2": -0.2, "RPBE": -0.2, "ωB97M-V": -0.17}, "agreement": "The slab's 4 methods with dispersion agree on the sign, and span 0.06 eV, or 43% of r²SCAN+rVV10's value. RPBE, without dispersion, has the same sign as r²SCAN+rVV10.", "zero_point_term_to_add_eV": {"r²SCAN+rVV10": 0.02}}, {"quantity": "energy of the deepest bound state that a separate search found", "definition": "From the reactants apart. The potential proposed it, and DFT relaxed it. The way into it wasn't calculated. In it the exchange is done, and the molecule that is to leave is still adsorbed. It has the bonds Al68–F85 1.86, Al84–H105 1.56, F85–Al104 1.79, F101–Al104 1.84, Al104–C106 1.93 and Al104–C110 1.94 Å.", "eV": {"r²SCAN+rVV10": -2.38, "HSE06-D3(BJ)": -2.41, "rev-vdW-DF2": -2.23, "RPBE": -1.7, "ωB97M-V": -2.35}, "agreement": "The slab's 4 methods with dispersion agree on the sign, and span 0.18 eV, or 8% of r²SCAN+rVV10's value. RPBE, without dispersion, has the same sign as r²SCAN+rVV10."}, {"quantity": "rise from that state", "definition": "The energy of the leaving gas and the surface after the step, less that state's. It is the leaving molecule's desorption (with any later settling of the surface), after the exchange, from the most strongly bound state that a separate search found. It matters only if the molecule reaches that state. The other values count from the path's own states.", "eV": {"r²SCAN+rVV10": 2.24, "HSE06-D3(BJ)": 2.26, "rev-vdW-DF2": 2.03, "RPBE": 1.5, "ωB97M-V": 2.18}, "agreement": "The slab's 4 methods with dispersion span 0.23 eV, or 10% of r²SCAN+rVV10's value."}], "notes": ["DFT also converged a saddle of a proposed path, at -1.15 eV from the reactants apart, which isn't on the path that is given."], "states": {"about": "All of these are r²SCAN+rVV10's, unless a key names another method. An atom's number is its place in the cell, and a bonded neighbour is any atom within about 1.3 times the sum of the covalent radii, which at a saddle can be a mere contact. Energies count from the surface before the step, with any arriving gas far away. Stiff vibrations are the harmonic ones above 1300 cm⁻¹, of the atoms around the reacting bonds alone. A slab's gap and edges are those of the whole thin slab at its k-points, surface states and underside included, so they aren't the material's own. Where a molecule has no bound empty level, its LUMO is a state of its box. The dipole is the whole cell's, and is positive where its positive end is on top.", "in_order": [{"state": "the surface before the step", "is": "a minimum", "lengths_Å": {"F101–Al84": 1.64}, "bonded_neighbours_Å": {"Al84": "F101 1.64, F100 1.75, O86 1.78, O87 1.80", "F101": "Al84 1.64"}, "bader_charges_e": {"Al84": 2.6, "F101": -0.87}, "gap_eV": {"r²SCAN+rVV10": 4.63, "HSE06-D3(BJ)": 5.66}, "band_edges_from_the_vacuum_eV": {"r²SCAN+rVV10": {"highest_filled": -8.27, "lowest_empty": -3.63}, "HSE06-D3(BJ)": {"highest_filled": -9.13, "lowest_empty": -3.47}}, "dipole_e_Å": -1.2}, {"state": "the arriving gas", "is": "a molecule of AlC₂H₇", "lengths_Å": {"Al104–H105": 1.59}, "bonded_neighbours_Å": {"Al104": "H105 1.59, C110 1.95, C106 1.95", "H105": "Al104 1.59"}, "bader_charges_e": {"Al104": 2.32, "H105": -0.77}, "homo_lumo_gap_eV": {"r²SCAN+rVV10": 5.52, "HSE06-D3(BJ)": 6.16}}, {"state": "the adsorbed complex", "is": "a minimum off the path, the lowest that was found with the gas whole, which may lie at another site", "energy_eV": -1.87, "lengths_Å": {"Al104–H105": 1.84, "H105–Al89": 1.64, "Al104–O90": 2.02}, "bonded_neighbours_Å": {"Al89": "H105 1.64, O78 1.86, O81 1.87, O90 1.99, O56 2.07, F71 1.91", "O90": "Al75 1.95, Al89 1.99, Al54 2.01, Al104 2.02, Al62 2.23", "Al104": "H105 1.84, C110 1.94, C106 1.95, O90 2.02, F102 2.09", "H105": "Al89 1.64, Al104 1.84"}, "bader_charges_e": {"Al89": 2.57, "O90": -1.75, "Al104": 2.42, "H105": -0.8, "sum over the atoms from the gas": 0.12}, "gap_eV": {"r²SCAN+rVV10": 3.11, "HSE06-D3(BJ)": 3.92}, "dipole_e_Å": -1.39, "other_bonds_since_the_reactants": "O70–Al84, Al75–F100, Al89–H105, O90–Al104 and F102–Al104 formed, and Al63–F100 and O70–Al88 parted"}, {"state": "the path's start", "is": "a minimum", "energy_eV": -1.56, "lengths_Å": {"H105–Al84": 1.7, "Al104–F101": 1.82, "Al104–H105": 1.77, "F101–Al84": 1.84}, "other_bonds_since_the_reactants": "Al75–F100 formed, and Al63–F100 parted"}, {"state": "the path's end", "is": "no minimum, but the point to which the atoms were dragged", "energy_eV": -0.25, "lengths_Å": {"H105–Al84": 1.56, "Al104–F101": 1.66, "Al104–H105": 4.16, "F101–Al84": 5.28}}, {"state": "the surface after the step", "is": "a minimum", "lengths_Å": {"H105–Al84": 1.56}, "stiff_vibrations_per_cm": [2014], "bonded_neighbours_Å": {"Al84": "H105 1.56, F100 1.77, O86 1.79, O87 1.82", "H105": "Al84 1.56"}, "bader_charges_e": {"Al84": 2.5, "H105": -0.73}, "gap_eV": {"r²SCAN+rVV10": 4.64, "HSE06-D3(BJ)": 5.67}, "band_edges_from_the_vacuum_eV": {"r²SCAN+rVV10": {"highest_filled": -8.01, "lowest_empty": -3.37}, "HSE06-D3(BJ)": {"highest_filled": -8.86, "lowest_empty": -3.19}}, "dipole_e_Å": -1.05}, {"state": "the leaving gas", "is": "a molecule of AlC₂H₆F", "lengths_Å": {"Al104–F101": 1.66}, "bonded_neighbours_Å": {"F101": "Al104 1.66", "Al104": "F101 1.66, C106 1.94, C110 1.94"}, "bader_charges_e": {"F101": -0.89, "Al104": 2.41}, "homo_lumo_gap_eV": {"r²SCAN+rVV10": 6.15, "HSE06-D3(BJ)": 6.69}}]}, "structures": {"about": "Positions in Å of the reacting groups and the atoms that hold them, with the vacuum along +z. The minima and saddles are r²SCAN+rVV10's. The slab is periodic in its plane, so two bonded atoms may be printed a cell apart.", "the path's start": "Al84 7.67 0.09 16.05; O86 7.50 1.86 15.69; O87 6.55 -0.64 14.81; F100 9.40 0.48 15.88; F101 8.16 -1.56 16.69; Al104 7.36 -1.38 18.32; H105 6.92 0.16 17.57; C106 8.69 -1.02 19.67; H107 9.42 -0.28 19.34; H108 8.25 -0.64 20.60; H109 9.25 -1.92 19.94; C110 5.84 -2.58 18.37; H111 5.25 -2.52 17.45; H112 6.17 -3.62 18.49; H113 5.17 -2.37 19.21", "the surface after the step": "Al84 7.92 0.12 15.79; O86 7.69 1.90 15.74; O87 6.61 -0.64 14.77; F100 9.48 0.30 14.97; H105 8.10 -0.62 17.15", "the deeper bound state": "Al68 3.58 2.55 14.33; Al84 7.19 0.15 16.25; F85 3.49 1.49 15.85; O86 7.72 1.76 15.68; O87 6.51 -0.68 14.77; F101 5.67 0.53 17.06; Al104 4.11 1.37 17.52; H105 8.12 -0.74 17.13; C106 3.01 0.14 18.52; H107 3.09 -0.88 18.14; H108 3.26 0.11 19.59; H109 1.96 0.42 18.45; C110 4.65 3.17 18.03; H111 3.78 3.78 18.27; H112 5.29 3.17 18.93; H113 5.20 3.70 17.25"}, "notes_on_the_results": {"doubts": ["In the adsorbed complex, from which the rise with no saddle counts, the gas is bonded to O90 and F102 and not to the reacting site. In r²SCAN+rVV10 0.31 eV of that value is its move from there to the path's start."]}, "run_times": ["search for a molecule's low forms with the learned potential OrbMol-v2, 2 runs (10 atoms): 14 to 18 s each on 8 vCPUs (AMD EPYC, Intel Xeon).", "search for the step's paths with the learned potential PET-MAD and D3(BJ) (113 atoms): 5,758 s on 16 vCPUs (AMD EPYC).", "r²SCAN+rVV10 relaxation, with the learned potential PET-MAD choosing the steps, 13 runs (103 to 113 atoms): 37 to 111 s each on 16 vCPUs (AMD EPYC, Intel Xeon).", "r²SCAN+rVV10 single point, with a search for lower electronic states, 15 runs (103 to 113 atoms): 42 to 185 s each on 16 vCPUs (AMD EPYC, Intel Xeon).", "r²SCAN+rVV10 relaxation of a molecule in the DFT code, with the learned potential PET-MAD choosing the steps, 3 runs (10 atoms): 21 to 65 s each on 8 vCPUs (AMD EPYC, Intel Xeon).", "r²SCAN+rVV10 single point of a molecule in the DFT code, with a search for lower electronic states, 5 runs (10 atoms): 26 to 138 s each on 8 vCPUs (AMD EPYC, Intel Xeon).", "r²SCAN+rVV10 search for saddles and their ends in the DFT code, with the learned potential PET-MAD choosing the steps (113 atoms): 2,328 s on 16 vCPUs (Intel Xeon).", "rev-vdW-DF2 single point of a molecule in the DFT code, with a search for lower electronic states, 4 runs (10 atoms): 22 to 46 s each on 8 vCPUs (AMD EPYC, Intel Xeon).", "RPBE single point of a molecule in the DFT code, with a search for lower electronic states, 4 runs (10 atoms): 12 to 26 s each on 8 vCPUs (AMD EPYC, Intel Xeon).", "HSE06-D3(BJ) single point of a molecule in the DFT code, with a search for lower electronic states, 4 runs (10 atoms): 26 to 96 s each on 8 vCPUs (AMD EPYC, Intel Xeon).", "ωB97M-V single point of a molecule in the DFT code, with a search for lower electronic states, 3 runs (10 atoms): 65 to 132 s each on 8 vCPUs (AMD EPYC, Intel Xeon).", "rev-vdW-DF2 single point, with a search for lower electronic states, 4 runs (103 to 113 atoms): 44 to 57 s each on 16 vCPUs (AMD EPYC, Intel Xeon).", "RPBE single point, with a search for lower electronic states, 4 runs (103 to 113 atoms): 21 to 69 s each on 16 vCPUs (AMD EPYC, Intel Xeon).", "HSE06-D3(BJ) single point, with a search for lower electronic states, 2 runs (103 atoms): 11 to 14 s each on one H200.", "ωB97M-V single point, with a search for lower electronic states, 2 runs (103 atoms): 21 to 22 s each on one H200.", "rev-vdW-DF2 single points on 2 structures in the DFT code, with a search for lower electronic states (113 atoms): 208 s on 16 vCPUs (Intel Xeon).", "RPBE single points on 2 structures in the DFT code, with a search for lower electronic states (113 atoms): 142 s on 16 vCPUs (Intel Xeon).", "HSE06-D3(BJ) single points on 2 structures in the DFT code, with a search for lower electronic states (113 atoms): 26 s on one H100.", "ωB97M-V single points on 2 structures in the DFT code, with a search for lower electronic states (113 atoms): 49 s on one H100.", "r²SCAN+rVV10 force constants by finite differences in the DFT code, 3 runs (103 to 113 atoms): 274 to 611 s each on 16 vCPUs (AMD EPYC, Intel Xeon).", "r²SCAN+rVV10 force constants by finite differences in the DFT code, 2 runs (10 atoms): 249 to 953 s each on 8 vCPUs (AMD EPYC, Intel Xeon).", "search for bound states with the learned potential PET-MAD and D3(BJ) (113 atoms): 402 s on 16 vCPUs (Intel Xeon).", "HSE06-D3(BJ) single point, with a search for lower electronic states (113 atoms): 15 s on one H100.", "ωB97M-V single point, with a search for lower electronic states (113 atoms): 23 s on one H100.", "search for low forms with the learned potential PET-MAD and D3(BJ) (103 atoms): 1,504 s on 16 vCPUs (AMD EPYC).", "HSE06-D3(BJ) single point, with a search for lower electronic states (103 atoms): 410 s on 16 vCPUs (Intel Xeon).", "ωB97M-V single point, with a search for lower electronic states (103 atoms): 722 s on 16 vCPUs (Intel Xeon).", "r²SCAN+rVV10 relaxation of a molecule in the DFT code, with the learned potential OrbMol-v2 choosing the steps, 2 runs (10 atoms): 28 to 42 s each on 16 vCPUs (AMD EPYC).", "a run of the DFT code that needed more memory (10 atoms): 49 s on 8 vCPUs (AMD EPYC).", "ωB97M-V single point of a molecule in the DFT code, with a search for lower electronic states (10 atoms): 19 s on one H200."]}